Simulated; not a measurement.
{"formula": "Ta2O5", "space_group": "C2/c", "property": "point defect", "of": {"defect": "interstitial C"}, "method": {"name": "HSE06 supercell at one k-point, with the atoms relaxed from where r²SCAN left them after a search in PBEsol, and corrected for its size, with r²SCAN's changes of energy in a larger supercell of 168 atoms", "program": "VASP 6.6.1, with our DFT code for the band gap and the permittivities, and pydefect 0.10.1 for the correction", "known_error": "This sort of defect wasn't checked systematically, but donors' levels deeper than 0.1 eV were 0.3 eV from measured ones on average, and anion vacancies' 0.5 eV; those tests had no larger supercell and no relaxation in the hybrid. This method failed a later check on impurities of many sorts, though it would have passed without the cases in Ge. It missed 11 of 52 measured levels, and we allowed at most a fifth. With each missed one put at a band edge, it was off by 17% of the gap on average, and a guess of mid-gap by 24%. That leaves out 54 more, which it hadn't settled or hadn't been run for. Of the 33 in hosts other than Ge it missed 2, and was off by 9%, against that guess's 24%."}, "notes": ["Charges from +4 to −2 were calculated, in a supercell of 70 atoms whose images lie 9.7 Å apart. There, at one mean-value k-point, away from Γ, VASP relaxed 52 defect structures with PBEsol, and then, with r²SCAN, the best at each charge that the defect held. A relaxation stops, often at its first step in the second functional, once it is predicted to gain under 4 meV more in the first or 8 meV in the second, and that gain is counted. One that runs out of steps may have up to 50 meV left. The size correction (after Kumagai and Oba) uses a static permittivity of 20 to 47 by axis.", "Each charge's spin was chosen at a k-point that splits degenerate levels, and in PBEsol unless another came close there, so a higher one may be the true one. Only its likeliest places were calculated, so a lower one may have been missed. Only the nearest neighbours are listed, so longer bonds may be left out.", "The remaining notes are on the crystal's structure and ground state.", "In a wide-gap oxide of Ti, V, Nb, Ta, Mo or W, the gap in r²SCAN is typically 0 to 15% below the measured edge of absorption, by our tests."], "caution": "Some of these results are doubtful; see the notes after them.", "values": {"host_band_gap_eV": 4.7, "stable_charges": [4, 2, 0, -1, -2], "transition_levels": [{"charges": "+4/+2", "above_valence_band_eV": 3.21, "below_conduction_band_eV": 1.49}, {"charges": "+2/0", "above_valence_band_eV": 3.45, "below_conduction_band_eV": 1.25}, {"charges": "0/-1", "above_valence_band_eV": 3.93, "below_conduction_band_eV": 0.78}, {"charges": "-1/-2", "above_valence_band_eV": 4.01, "below_conduction_band_eV": 0.7}]}, "structure": {"cell": {"a": 12.82, "b": 4.867, "c": 5.534, "beta": 103.83}, "sites": [["Ta", "8f", 0.1403, 0.2463, 0.2653], ["O", "4e", 0, 0.1032, 0.25], ["O", "8f", 0.1103, 0.4452, 0.975], ["O", "8f", 0.2049, 0.0707, 0.6276]], "relaxed_in": "r²SCAN", "starting_structure": "a calculated one from the Open Quantum Materials Database"}, "ground_state": {"method": "r²SCAN", "program": "our DFT code", "energy_above_hull_meV_per_atom": 0, "magnetic_order": "none"}, "notes_on_the_results": {"notes": ["VASP then relaxed the perfect cell and eight of the defect's structures in HSE06, on the same lattice. The perfect cell's atoms moved by up to 0.04 Å, which gained 0.08 eV, and the defect's structures were given the same moves beforehand. The valence-band top is the perfect cell's highest level, moved by r²SCAN's step from its k-point to the true top. The gap of 4.70 eV is HSE06's by our DFT code on r²SCAN's structure, plus the 0.01 eV by which relaxing widened it at the cell's k-point. These values leave out spin–orbit coupling, which narrows the ground state's gap by 0.04 eV.", "With r²SCAN, VASP also relaxed the states that are stable or nearly so in a larger supercell, of 168 atoms whose images lie 12.8 Å apart, and corrected them likewise. That changed their energies by +0.50 eV at +4, +0.22 eV at +3, +0.07 eV at +2, +0.02 eV at +1, −0.03 eV at 0, +0.02 eV at −1 and +0.10 eV at −2. HSE06 wasn't run in that cell, and its energies at those charges are given the same changes. A still larger cell might move a level by up to as much again, either way.", "As the Fermi level rises through the gap, the defect's charge goes from +4 to +2, then 0, then −1, then −2. (+4/+2) lies 3.21 eV above the valence-band top and 1.49 eV below the conduction-band bottom. It takes more than one electron at once (negative U), and there the charge +3 lies 0.55 eV higher. (+2/0) lies 3.45 eV above the valence-band top and 1.25 eV below the conduction-band bottom. It takes more than one electron at once (negative U), and there the charge +1 lies 0.50 eV higher. (0/−1) lies 3.93 eV above the valence-band top and 0.78 eV below the conduction-band bottom. (−1/−2) lies 4.01 eV above the valence-band top and 0.70 eV below the conduction-band bottom.", "Counting from the valence-band top, the study from r²SCAN's energies, in HSE06's gap of 4.69 eV on r²SCAN's structure, has (+4/+2) at 3.10 eV; (+2/0) at 3.35 eV; (0/−1) at 3.79 eV; (−1/−2) at 3.95 eV.", "At a charge of +2, it has 2 O at 1.27 Å. At a charge of 0, it has 1 O at 1.24 Å, and one O atom has moved 1.1 Å away from it. At a charge of +4, it has 3 O at 1.28 to 1.32 Å. At a charge of −1, with one unpaired electron and 80% of the atoms' spin on one Ta, one C and one O, it has 1 O at 1.24 Å, and one O atom has moved 1.3 Å away from it. At a charge of −2, it has 1 O at 1.28 Å, and one O atom has moved 1.4 Å away from it.", "The defect's own relaxation in HSE06 gained 0.05 eV at +4, 0.02 eV at +3, 0.06 eV at +2, 0.03 eV at +1, 0.01 eV at 0, 0.01 eV at −1 and 0.02 eV at −2.", "The following capture's numbers are only for information, and aren't settled, since one of its two states isn't counted as stable. At a charge of 0 the defect can capture a hole from the valence-band top, which frees 2.95 eV. The atoms then rearrange, by 11.1 amu^½ Å in mass-weighted distance, and give 1.67 eV to phonons, so the emission peaks at 1.28 eV. Of that relaxation, 0.33 eV is the correction for the cell's size, mostly for the ions' polarisation beyond it. The motion and its forces are only those within the cell. An atom moves by 1.5 Å or more, so that distance is too long if a like site lies nearer. By the forces that set off that motion, the phonons' mean energy is 76 meV, and so the Huang–Rhys factor is 22. That makes the band 0.84 eV wide at half its height in the cold, and 0.88 eV at 300 K. The two states' parabolas cross 0.25 eV up, which is the classical barrier to capture without light. Any error in HSE06's gap passes into these energies. This capture is at the level (+1/0), 2.95 eV above the valence-band top and 1.75 eV below the conduction-band bottom. That isn't among the levels above, since the state at a charge of +1 misses being stable by 0.50 eV where it comes nearest. In that state, with one unpaired electron and 49% of the atoms' spin on one C and one Ta, it has 2 O at 1.32 Å, and one O atom has moved 0.8 Å away from it.", "The charge −1 is stable by only 0.04 eV, which is within this method's error, so it may not be stable at all. In such a compound of Ta, HSE06's gap may be too wide as well as too narrow, and the levels' depths err with it.", "The functionals r²SCAN and HSE06 agree that this defect can turn positive (a donor level) or negative (an acceptor level), and that it is stable at a charge of +4, +2, 0, −1 and −2. A level counts here however deep it is, and needn't dope the crystal. Of the levels that can be compared, (0/−1) differs most: r²SCAN and HSE06 put it 81% and 84% of the way up their gaps, and differ by 3% of the gap. These results aren't independent: the hybrid starts from r²SCAN's structures and spins and tries no other charge, and r²SCAN takes HSE06's band edges. The defect wasn't calculated in DD-RSH-CAM.", "Across a series of dopants between the atoms in this crystal, r²SCAN, HSE06 and DD-RSH-CAM mostly agree on the trend of the levels that all three give as values. Among 7 dopants, 13 pairs of those levels have the same charges and lie at least 5% of the gap apart in some functional, and all three put 11 of these pairs in the same order. That leaves out any level that one of them doesn't settle, on which they may agree less. On whether a dopant can turn positive, negative, both or neither anywhere in the gap, they agree for 6 of the 6 whose stable charges all three give."]}, "run_times": {"this_property": ["Our DFT code, r²SCAN single point (14 atoms, 60 k-points): 4 s on 4 vCPUs (AMD EPYC).", "Our DFT code, HSE06 single point with band energies (14 atoms, 36 k-points, bands at 7 k-points): 61 s on 16 vCPUs (AMD EPYC).", "Our DFT code, r²SCAN single point with band energies (14 atoms, 120 k-points, bands at 4 k-points): 8 s on 4 vCPUs (AMD EPYC).", "Our DFT code, r²SCAN DFPT Γ-point phonons, permittivity and Born charges with their ground state (14 atoms, 60 k-points, further k-points of its own for the field's response): 23 s on 16 vCPUs (AMD EPYC).", "pydefect, finite-size charge corrections, 68 runs: 1 to 4 s each on 4 vCPUs, summing to 2.5 min.", "Its runs, timed or not, include those on the perfect crystal, and the semilocal search for the defect's structures."]}}